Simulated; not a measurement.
{"material": "amorphous SiO₂/largely crystalline HfO₂ with an oxide layer of 50% Dy and 50% Zr, at 10.9×10¹⁴ cations/cm²", "family": "thinner and thicker dipole layers between amorphous silica and largely crystalline hafnia", "design": {"dopant": "Dy", "codopant": "Zr", "share": 50, "cations": 12}, "added_cations_1e14_per_cm2": {"Dy": 5.44, "Zr": 5.44}, "method": "Learned potentials made this structure. NEP89 quenched the two films, and PET-MAD relaxed them, and then, with every mass set to 25 u, melted the middle of the stack at 5000 K, held it at 3200 K for 4.5 ps, cooled it to 1400 K in 9 ps and then to 100 K, and relaxed it. r²SCAN in our DFT code at 500 eV (PAW, Γ point, dipole correction) then relaxed it for up to 12 steps, towards 0.12 eV/Å. Atoms tagged 0 stayed where the potentials put them, and those tagged 2 moved as one body. The undoped stacks' and crystalline oxides' values were calculated beforehand in our DFT code, with the same PAW files. A threshold shift is the vacuum step of a blank, which is the same stack with a layer of HfO₂, less this stack's. The learned potential is poor for open 4f shells, so it melted Y in place of Dy, and only the DFT relaxation tells the two apart. There Dy is trivalent, with its 4f electrons held in the core, so their levels are left out of the gap. The blank's layer has as many cations as this one. What HSE06 adds to the blank is taken from a blank with eight. No cell was tested for whether bonds still join the silica to the hafnia.", "check_against_measurements": "At this dose the method failed its check. With La, Al and Y, mean shifts from the blank were 0.37 V off, where predicting no shift gives 0.29, though the three came out in the measured order. From the stack with no layer, which wasn't the check's zero, they were 0.20 V off. The measured values were interpolated or scaled from other doses, and the other elements and quantities are unchecked at this one. Measured with Dy alone, in other stacks: about −0.25 V from a 1 nm cap, of which an unknown share reached the interface (Van Elshocht et al., Journal of Vacuum Science and Technology B 27, 209, 2009). No measured shift was compared for Zr.", "limits": "There is no silicon channel, gate metal or fixed charge, and the layer was put at the interface by hand. The potentials have no explicit long-range electrostatics. PET-MAD's energies favour large dipoles more than r²SCAN's do, so it probably exaggerates differences between layers. The slab's free faces can set its gap. The melt's height is fixed by an assumed volume for each oxide, which the added thickness mostly repeats.", "note": "This is one small glass. Its step scatters from glass to glass by 0.6 to 1.2 V, depending on the layer, so only the mean of many is a prediction. A state's shares are as our DFT code divides it among the atoms, and another division would give other shares.", "caution": "Some of these results are doubtful; see the notes after them.", "zero_of_the_shifts": "The blank only adds HfO₂ to HfO₂, which should shift nothing, yet its vacuum step lies 0.41 ± 0.05 V from that of the stack with no layer, for an unknown cause. So the zero of these shifts is unsure by about that much, and those from the blank were mostly more negative than the measured ones. This layer's mean shift is negative from the blank and positive from the stack with no layer, so the calculation doesn't show which way it moves a threshold.", "threshold_shift_of_all_cells_V": {"mean": -0.297, "standard_error": 0.068, "cells": 128, "mean_from_the_stack_with_no_layer": 0.113}, "r2SCAN": {"vacuum_step_hafnia_less_silica_eV": 0.076, "slab_gap_eV": 3.349, "highest_filled_state_shares": {"O": 0.95, "Si": 0.0, "Hf": 0.05, "Zr": 0.0, "Dy": 0.0}, "lowest_empty_state_shares": {"O": 0.4, "Si": 0.03, "Hf": 0.02, "Zr": 0.51, "Dy": 0.03}, "threshold_shift_V": -1.853, "largest_force_left_eV_per_angstrom": 0.044, "dopants": {"Dy": {"effective_coordination_number": 5.83, "oxygen_bond_angstrom": 2.29, "share_of_its_oxygens_on_Si": 0.31, "share_of_its_oxygens_on_Hf": 0.55}, "Zr": {"effective_coordination_number": 4.57, "oxygen_bond_angstrom": 2.026, "share_of_its_oxygens_on_Si": 0.38, "share_of_its_oxygens_on_Hf": 0.38}}, "Si_O_Si_bridges": 41, "oxygens_on_one_Si": 14, "O_O_bonds": 0}, "structure_from_the_learned_potentials": {"cell_angstrom": [10.5, 10.5, 30.0], "elements": "O Si O Si O O O O O O Si O Si O O O O Si O Si O O O Si O O Si O O O O Si Si Si O O Si O Si O O O O O O O Si Si Si O Si O Si Si O Si O O O O Si O Si Si O O O O O O Si O O Hf O O O O O O O Hf O O Hf O O Hf Hf Hf Hf O O O O O Hf O O O O O Hf O Hf Hf Hf O Hf O Hf Hf O O O Hf O Hf Hf O O O O Hf O O O O O O Hf O O Hf O O Hf O O Hf Hf O O O O O O O Zr O O Dy Zr O O O O Dy O O Zr Zr Dy Dy O O O O Zr O O O O Dy O Zr Dy", "tags": "100011000101101101011011100110011111000111001110001001111000010000000100112112122211122211122211212112212121122112112112212212222112221121122211111111111111111111111111111111111", "positions_angstrom": [[1.673, 3.816, 9.47], [8.499, 0.38, 6.302], [6.005, 5.307, 7.894], [9.253, 5.872, 6.837], [5.486, 1.247, 12.307], [6.795, 3.435, 9.849], [2.183, 1.842, 8.083], [8.112, 10.235, 7.745], [0.698, 2.908, 6.162], [6.714, 8.576, 8.758], [9.8, 2.844, 7.01], [10.072, 6.63, 12.31], [1.037, 2.347, 9.133], [5.594, 0.103, 7.276], [2.721, 4.449, 11.748], [9.07, 0.863, 10.982], [1.512, 9.627, 7.751], [7.931, 8.771, 13.562], [10.091, 1.973, 8.346], [8.084, 7.739, 9.191], [4.318, 4.409, 9.475], [7.318, 10.379, 5.29], [6.797, 0.408, 9.973], [3.92, 1.189, 11.809], [7.723, 7.247, 13.053], [7.854, 5.862, 6.005], [1.434, 7.113, 5.988], [4.635, 4.689, 17.584], [2.643, 8.314, 9.754], [1.994, 0.681, 5.722], [9.397, 4.352, 7.376], [3.358, 8.119, 13.662], [0.093, 0.652, 11.48], [3.094, 3.796, 10.316], [5.515, 4.072, 12.458], [8.478, 1.197, 16.078], [5.011, 2.874, 6.087], [5.503, 6.865, 5.787], [4.252, 7.87, 5.795], [7.94, 6.652, 10.426], [3.504, 10.246, 11.196], [0.896, 1.853, 10.707], [9.069, 6.907, 8.1], [4.816, 9.271, 5.079], [8.842, 8.968, 10.007], [0.81, 9.82, 10.942], [8.513, 6.363, 11.921], [2.5, 8.381, 8.143], [2.096, 2.129, 6.478], [8.59, 2.023, 6.28], [2.295, 9.18, 11.077], [5.71, 4.23, 5.506], [5.738, 3.947, 8.771], [8.599, 4.046, 13.672], [0.667, 2.131, 15.454], [8.048, 10.13, 10.791], [10.192, 4.045, 13.892], [1.685, 7.072, 7.607], [0.053, 6.23, 5.869], [9.991, 10.393, 5.996], [1.025, 9.971, 6.221], [8.201, 4.777, 12.215], [6.66, 10.376, 8.458], [6.28, 5.552, 6.293], [3.852, 8.416, 7.262], [5.303, 1.534, 5.205], [3.381, 3.003, 6.053], [5.571, 2.79, 7.632], [1.128, 8.597, 5.393], [3.645, 2.272, 10.632], [5.718, 0.02, 5.653], [2.946, 6.941, 5.302], [7.838, 5.213, 21.249], [6.52, 8.895, 16.737], [6.334, 9.212, 23.101], [10.032, 5.12, 18.752], [2.062, 8.261, 20.226], [6.332, 3.965, 23.103], [0.995, 2.618, 20.659], [8.084, 3.639, 24.913], [8.084, 8.89, 24.914], [4.582, 5.079, 23.396], [4.608, 7.655, 20.609], [6.35, 3.224, 19.188], [9.982, 1.243, 20.835], [9.833, 9.213, 23.098], [1.09, 1.197, 24.861], [8.082, 10.328, 23.388], [1.249, 4.206, 19.323], [2.782, 1.428, 20.742], [8.235, 4.441, 19.406], [9.836, 1.238, 22.907], [4.584, 1.197, 24.86], [2.83, 3.966, 23.103], [4.274, 10.451, 21.024], [5.71, 2.841, 15.97], [4.584, 10.327, 23.389], [8.013, 2.566, 13.296], [1.081, 3.637, 24.921], [5.539, 7.217, 16.575], [5.826, 0.275, 16.589], [6.333, 6.489, 22.911], [2.832, 7.743, 24.493], [5.863, 9.035, 18.735], [2.832, 2.49, 24.488], [4.528, 4.067, 19.539], [9.833, 2.492, 24.489], [3.268, 1.674, 16.154], [1.684, 1.443, 17.35], [1.078, 8.89, 24.915], [1.083, 5.077, 23.396], [7.87, 9.544, 19.453], [7.807, 8.052, 20.681], [2.835, 1.243, 22.901], [8.023, 0.254, 21.271], [2.8, 6.581, 20.88], [4.579, 3.637, 24.917], [6.464, 6.679, 20.785], [3.999, 9.168, 19.468], [9.836, 3.962, 23.102], [8.076, 1.2, 24.858], [1.3, 5.221, 21.169], [1.089, 6.449, 24.865], [1.082, 10.329, 23.388], [1.156, 0.172, 21.335], [2.838, 6.493, 22.909], [2.831, 9.217, 23.106], [9.832, 6.489, 22.911], [8.085, 6.449, 24.866], [2.729, 4.078, 14.316], [6.615, 1.814, 20.773], [6.331, 1.239, 22.902], [4.584, 8.886, 24.914], [6.334, 7.741, 24.493], [1.963, 4.566, 16.902], [2.391, 0.26, 18.942], [9.833, 7.745, 24.49], [4.62, 5.241, 21.198], [2.878, 5.56, 19.145], [6.331, 2.492, 24.486], [8.085, 5.079, 23.393], [4.583, 6.446, 24.87], [9.796, 10.352, 19.36], [8.487, 2.705, 20.534], [3.985, 9.392, 14.343], [8.129, 3.73, 17.401], [2.393, 7.253, 14.705], [2.159, 8.407, 12.517], [0.35, 7.308, 14.056], [0.372, 2.71, 18.057], [6.987, 9.209, 14.749], [4.834, 0.787, 14.728], [4.104, 5.17, 13.227], [4.626, 2.492, 20.913], [0.189, 0.917, 13.062], [8.008, 4.773, 14.955], [8.286, 8.794, 17.615], [1.396, 2.91, 13.186], [4.358, 7.114, 12.906], [3.131, 1.494, 13.172], [3.644, 3.668, 16.096], [10.022, 0.544, 15.154], [0.882, 9.023, 18.595], [10.213, 4.239, 16.357], [6.906, 0.838, 19.038], [10.366, 6.399, 15.587], [4.72, 5.234, 15.128], [0.67, 10.281, 16.659], [6.977, 1.932, 17.234], [2.956, 8.407, 17.814], [7.592, 9.705, 12.263], [2.954, 2.841, 18.985], [6.774, 5.816, 18.953], [6.524, 5.207, 16.501], [9.532, 9.002, 14.081], [6.738, 2.798, 11.758], [3.408, 6.596, 16.861]]}, "structure_after_r2SCAN": {"cell_angstrom": [10.5, 10.5, 30.0], "elements": "O Si O Si O O O O O O Si O Si O O O O Si O Si O O O Si O O Si O O O O Si Si Si O O Si O Si O O O O O O O Si Si Si O Si O Si Si O Si O O O O Si O Si Si O O O O O O Si O O Hf O O O O O O O Hf O O Hf O O Hf Hf Hf Hf O O O O O Hf O O O O O Hf O Hf Hf Hf O Hf O Hf Hf O O O Hf O Hf Hf O O O O Hf O O O O O O Hf O O Hf O O Hf O O Hf Hf O O O O O O O Zr O O Dy Zr O O O O Dy O O Zr Zr Dy Dy O O O O Zr O O O O Dy O Zr Dy", "tags": "100011000101101101011011100110011111000111001110001001111000010000000100112112122211122211122211212112212121122112112112212212222112221121122211111111111111111111111111111111111", "positions_angstrom": [[1.671, 3.86, 9.384], [8.499, 0.38, 6.302], [6.005, 5.307, 7.894], [9.253, 5.872, 6.837], [5.475, 1.285, 12.236], [6.82, 3.441, 9.817], [2.183, 1.842, 8.083], [8.112, 10.235, 7.745], [0.698, 2.908, 6.162], [6.702, 8.594, 8.737], [9.8, 2.844, 7.01], [10.039, 6.71, 12.209], [1.038, 2.38, 9.118], [5.594, 0.103, 7.276], [2.69, 4.484, 11.677], [9.099, 0.887, 10.895], [1.512, 9.627, 7.751], [7.918, 8.807, 13.51], [10.091, 1.973, 8.346], [8.07, 7.756, 9.168], [4.321, 4.43, 9.446], [7.318, 10.379, 5.29], [6.802, 0.427, 9.954], [3.917, 1.217, 11.726], [7.686, 7.287, 12.995], [7.854, 5.862, 6.005], [1.434, 7.113, 5.988], [4.628, 4.771, 17.456], [2.658, 8.296, 9.742], [1.994, 0.681, 5.722], [9.397, 4.352, 7.376], [3.352, 8.169, 13.587], [0.112, 0.687, 11.42], [3.077, 3.827, 10.264], [5.493, 4.097, 12.379], [8.451, 1.24, 15.949], [5.011, 2.874, 6.087], [5.503, 6.865, 5.787], [4.252, 7.87, 5.795], [7.876, 6.676, 10.38], [3.542, 10.274, 11.082], [0.896, 1.933, 10.697], [9.069, 6.907, 8.1], [4.816, 9.271, 5.079], [8.848, 8.978, 9.967], [0.847, 9.892, 10.82], [8.483, 6.412, 11.863], [2.5, 8.381, 8.143], [2.096, 2.129, 6.478], [8.59, 2.023, 6.28], [2.312, 9.23, 11.018], [5.71, 4.23, 5.506], [5.738, 3.947, 8.771], [8.63, 4.111, 13.581], [0.622, 2.203, 15.328], [8.073, 10.158, 10.747], [10.225, 4.171, 13.757], [1.685, 7.072, 7.607], [0.053, 6.23, 5.869], [9.991, 10.393, 5.996], [1.025, 9.971, 6.221], [8.179, 4.827, 12.141], [6.66, 10.376, 8.458], [6.28, 5.552, 6.293], [3.852, 8.416, 7.262], [5.303, 1.534, 5.205], [3.381, 3.003, 6.053], [5.571, 2.79, 7.632], [1.128, 8.597, 5.393], [3.622, 2.296, 10.55], [5.718, 0.02, 5.653], [2.946, 6.941, 5.302], [7.805, 5.313, 21.077], [6.462, 8.958, 16.636], [6.296, 9.302, 22.923], [10.026, 5.183, 18.547], [2.054, 8.337, 20.075], [6.294, 4.055, 22.924], [0.991, 2.701, 20.507], [8.047, 3.729, 24.735], [8.046, 8.98, 24.736], [4.544, 5.169, 23.218], [4.585, 7.713, 20.405], [6.33, 3.369, 19.08], [9.955, 1.349, 20.668], [9.795, 9.303, 22.92], [1.053, 1.286, 24.683], [8.045, 10.418, 23.21], [1.222, 4.277, 19.16], [2.745, 1.492, 20.587], [8.223, 4.543, 19.257], [9.798, 1.328, 22.729], [4.547, 1.286, 24.682], [2.793, 4.056, 22.925], [4.226, 10.517, 20.856], [5.702, 2.917, 15.846], [4.547, 10.416, 23.211], [8.068, 2.616, 13.219], [1.044, 3.726, 24.743], [5.486, 7.276, 16.465], [5.801, 0.352, 16.48], [6.296, 6.579, 22.733], [2.795, 7.832, 24.314], [5.836, 9.142, 18.608], [2.795, 2.58, 24.31], [4.478, 4.121, 19.399], [9.796, 2.582, 24.311], [3.258, 1.737, 15.99], [1.677, 1.555, 17.215], [1.041, 8.98, 24.737], [1.045, 5.167, 23.217], [7.827, 9.651, 19.312], [7.771, 8.166, 20.544], [2.798, 1.333, 22.722], [7.987, 0.362, 21.098], [2.783, 6.65, 20.711], [4.541, 3.727, 24.738], [6.449, 6.778, 20.604], [3.954, 9.237, 19.311], [9.799, 4.052, 22.924], [8.038, 1.29, 24.68], [1.267, 5.306, 20.974], [1.052, 6.539, 24.686], [1.044, 10.419, 23.209], [1.112, 0.244, 21.142], [2.8, 6.582, 22.73], [2.794, 9.307, 22.928], [9.795, 6.578, 22.733], [8.047, 6.538, 24.688], [2.751, 4.114, 14.21], [6.597, 1.934, 20.637], [6.294, 1.329, 22.724], [4.547, 8.976, 24.736], [6.296, 7.83, 24.315], [1.928, 4.523, 16.788], [2.356, 0.334, 18.78], [9.796, 7.835, 24.312], [4.585, 5.316, 21.024], [2.852, 5.632, 18.964], [6.294, 2.581, 24.308], [8.047, 5.168, 23.215], [4.546, 6.536, 24.692], [9.739, 10.459, 19.192], [8.476, 2.81, 20.372], [3.965, 9.431, 14.295], [8.111, 3.776, 17.279], [2.398, 7.259, 14.599], [2.14, 8.504, 12.468], [0.345, 7.332, 13.971], [0.299, 2.728, 17.956], [6.938, 9.268, 14.652], [4.812, 0.842, 14.634], [4.095, 5.238, 13.13], [4.584, 2.564, 20.753], [0.191, 0.91, 12.999], [8.034, 4.812, 14.87], [8.237, 8.881, 17.468], [1.388, 2.924, 13.151], [4.334, 7.186, 12.78], [3.099, 1.488, 13.07], [3.664, 3.728, 15.98], [10.007, 0.563, 15.074], [0.85, 9.141, 18.49], [10.159, 4.264, 16.263], [6.856, 0.953, 18.904], [10.363, 6.44, 15.499], [4.73, 5.303, 15.007], [0.681, 10.359, 16.546], [6.968, 1.998, 17.106], [2.921, 8.483, 17.656], [7.618, 9.754, 12.215], [2.92, 2.885, 18.8], [6.824, 5.949, 18.751], [6.512, 5.288, 16.406], [9.506, 9.016, 14.028], [6.744, 2.831, 11.731], [3.376, 6.644, 16.759]]}, "notes_on_the_results": {"known_limit": "Where our DFT code holds a lanthanide's 4f shell in the core, it uses pslibrary's PAW files with an added f projector. That projector was set by agreement with VASP, so a repeat in VASP isn't wholly independent. "}, "run_times": ["melt and quench of 2 cells with the learned potential PET-MAD, 64 runs (177 atoms): 2,281 to 5,021 s each on 4 vCPUs (AMD EPYC, Intel Xeon).", "r²SCAN relaxation in our DFT code, 128 runs (177 atoms): 111 to 1,542 s each on 16 vCPUs (AMD EPYC, Intel Xeon).", "HSE06 single point in our DFT code, 4 runs (177 atoms): 526 to 774 s each on 16 vCPUs (AMD EPYC)."]}